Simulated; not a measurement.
{"formula": "Cu2Au2Ga", "space_group": "C2/c", "property": "relaxed structure and formation energy", "method": {"name": "r²SCAN", "program": "our DFT code", "known_error": "On alloys and other crystals with few anions or none in our tests, it missed measured formation enthalpies by 0.05 eV per atom and volumes by 1.5% on average. Its competing phases and elements may have used any of our builds. Put on one zero, their energies agreed within 0.13 meV per atom in nine of ten, but about one magnetic run in fifty ended in another state."}, "notes": ["A learned potential took the relaxation's first steps, and DFT finished it. No distortion of lower symmetry was looked for, except any that an order of spins or orbitals brings, so the crystal may be unstable against one.", "The values with spin–orbit coupling rest on a further run, with no atom moved. All the others leave it out. In our tests on six compounds, our DFT code and VASP differed by 0.01 eV per atom on average in the coupling's effect on the formation energy.", "The hull is built from a list of measured and predicted phases of these elements, in the same method. Most of those were relaxed by a learned potential and then loosely by DFT, which in a few left the potential's cell as it was.", "In our tests the cohesive energies of 22 transition metals missed by 0.4 eV per atom on average, and a compound carries its elements' errors in proportion.", "The states at the Fermi level are averaged over about 0.1 eV.", "The formation energy is relative to fcc Cu, fcc Au and α-Ga.", "Our list of phases has no other structure of this formula, so none was compared."], "structure": {"cell": {"a": 9.319, "b": 4.921, "c": 6.9, "beta": 112.37}, "sites": [["Cu", "8f", 0.1024, 0.1426, 0.4538], ["Au", "8f", 0.1808, 0.3657, 0.1496], ["Ga", "4e", 0, 0.7065, 0.25]], "relaxed_in": "r²SCAN", "before_relaxation": {"source": "a calculated one from the Alexandria database", "space_group": "C2/c", "cell": {"a": 9.234, "b": 5.044, "c": 7.132, "beta": 113.5}, "sites": [["Cu", "8f", 0.1037, 0.1427, 0.4523], ["Au", "8f", 0.1813, 0.3677, 0.15], ["Ga", "4e", 0, 0.7112, 0.25]]}}, "values": {"formation_energy_eV_per_atom": -0.095, "energy_above_hull_meV_per_atom": 21, "cohesive_energy_eV_per_atom": 3.59, "band_gap_eV": 0.0, "states_at_fermi_level_per_eV_per_atom": 0.26, "unenhanced_sommerfeld_coefficient_mJ_per_K2_per_mol_of_atoms": 0.62, "density_g_per_cm3": 13.41, "volume_Å3_per_atom": 14.63, "magnetic_order": "none", "formation_energy_with_spin_orbit_eV_per_atom": -0.105, "band_gap_with_spin_orbit_eV": 0.0, "states_at_fermi_level_with_spin_orbit_per_eV_per_atom": 0.27, "dimensions_of_bonding": 3, "is_polar": false, "nearest_neighbours_Å": {"Cu–Ga": 2.54, "Au–Ga": 2.65}, "neighbours": {"Cu": "3 Ga (1 at 2.54, 1 at 2.67 and 1 at 3.09 Å), 3 Cu (1 at 2.64, 1 at 2.73 and 1 at 2.78 Å) and 6 Au at 2.69 to 2.80 Å [anticuboctahedron]", "Au": "3 Ga (2 at 2.65 and 1 at 2.89 Å), 6 Cu at 2.69 to 2.80 Å and 3 Au (2 at 2.88 and 1 at 3.04 Å)", "Ga": "6 Cu (2 at 2.54, 2 at 2.67 and 2 at 3.09 Å) and 6 Au (4 at 2.65 and 2 at 2.89 Å) [anticuboctahedron]"}, "lowest_mixture_of_other_formulas": [{"formula": "Cu3Au", "space_group": "Pm-3m", "share_of_atoms": 0.4, "formation_energy_eV_per_atom": -0.041, "structure_is_from": "the Materials Project"}, {"formula": "AuGa", "space_group": "Pnma", "share_of_atoms": 0.4, "formation_energy_eV_per_atom": -0.219, "structure_is_from": "the Materials Project"}, {"formula": "CuAu", "space_group": "P4/mmm", "share_of_atoms": 0.2, "formation_energy_eV_per_atom": -0.055, "structure_is_from": "the Materials Project"}], "energy_above_that_mixture_meV_per_atom": 21}, "notes_on_the_results": {"notes": ["The relaxed crystal is itself among the listed phases, one from Alexandria.", "No lower state came from starting with parallel spins.", "Its electrons could fill whole bands, but these overlap the next by at least 1.77 eV."]}, "run_times": {"relaxation_and_ground_state": ["The learned potential PET-MAD, first guess at the structure, which DFT may not use (10 atoms): 21 s on 4 vCPUs (Intel Xeon).", "Our DFT code, r²SCAN single point, 5 runs (10 atoms): from 7 s (240 k-points, light settings) to 43 s (240 k-points, spin-polarised, light settings) on 4 vCPUs, summing to 2.1 min.", "Our DFT code, r²SCAN relaxation, 2 runs (10 atoms, 7 steps): 42 s (288 k-points) and 65 s (600 k-points) on 4 vCPUs (Intel Xeon 6975P-C).", "Our DFT code, r²SCAN single point with band energies (10 atoms, 320 k-points, bands at 444 k-points): 27 s on 4 vCPUs (AMD EPYC 9R45).", "Our DFT code, r²SCAN single point with density of states (10 atoms, 144 k-points, 1,152-point k-mesh for the density of states): 24 s on 4 vCPUs (AMD EPYC 9R45).", "Our DFT code, r²SCAN+SOC single point with density of states (10 atoms, 144 k-points, 1,152-point k-mesh for the density of states): 4 s on one H100 GPU.", "Together these used 20 vCPU-minutes and 4 s of an H100."]}}